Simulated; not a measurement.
{"formula": "YMg14Al", "space_group": "Amm2", "property": "relaxed structure and formation energy", "method": {"name": "r²SCAN", "program": "dft", "known_error": "On alloys and other crystals with few anions or none in our tests, it missed measured formation enthalpies by 0.05 eV per atom and volumes by 1.5% on average. Its competing phases and elements may have used any of our builds. Put on one zero, their energies agreed within 0.13 meV per atom in nine of ten, but about one magnetic run in fifty ended in another state."}, "notes": ["A learned potential took the relaxation's first steps, and DFT finished it. No distortion of lower symmetry was looked for, except any that an order of spins or orbitals brings, so the crystal may be unstable against one.", "The hull is built from a list of measured and predicted phases of these elements, in the same method. Most of those were relaxed by a learned potential and then loosely by DFT, which in a few left the potential's cell as it was.", "In our tests the cohesive energies of 22 transition metals missed by 0.4 eV per atom on average, and a compound carries its elements' errors in proportion.", "The states at the Fermi level are averaged over about 0.1 eV.", "A label such as Mg1 counts that element's sites, in the structure's order.", "The formation energy is relative to hcp Y (ferromagnetic in r²SCAN, unlike the real metal; the moments lower that metal by about 40 meV per Y atom), hcp Mg and fcc Al.", "The relaxed crystal is itself among the listed phases, one from the Materials Project."], "caution": "Some of these results are doubtful; see the notes after them.", "values": {"formation_energy_eV_per_atom": -0.018, "energy_above_hull_meV_per_atom": 51, "cohesive_energy_eV_per_atom": 2.0, "band_gap_eV": 0.0, "states_at_fermi_level_per_eV_per_atom": 0.4, "unenhanced_sommerfeld_coefficient_mJ_per_K2_per_mol_of_atoms": 0.94, "density_g_per_cm3": 2.07, "volume_Å3_per_atom": 22.82, "magnetic_order": "none", "dimensions_of_bonding": 3, "is_polar": true, "nearest_neighbours_Å": {"Mg–Al": 3.06, "Mg–Mg": 3.07, "Y–Al": 3.15}, "neighbours": {"Y": "2 Al at 3.15 Å and 10 Mg at 3.19 to 3.25 Å [anticuboctahedron]", "Mg1, Mg2 and Mg6": "12 Mg at 3.09 to 3.29 Å [anticuboctahedron]", "Mg3": "1 Al at 3.06 Å and 11 Mg at 3.11 to 3.29 Å [anticuboctahedron]", "Mg4": "11 Mg at 3.11 to 3.26 Å and 1 Y at 3.19 Å [anticuboctahedron]", "Mg5": "2 Al at 3.06 and 3.42 Å, 8 Mg at 3.07 to 3.23 Å and 2 Y at 3.22 and 3.25 Å [anticuboctahedron]", "Mg7": "10 Mg at 3.13 to 3.29 Å, 1 Al at 3.15 Å and 1 Y at 3.21 Å [anticuboctahedron]", "Al": "10 Mg (4 at 3.06, 4 at 3.15 and 2 at 3.42 Å) and 2 Y at 3.15 Å [anticuboctahedron]"}, "lowest_mixture_of_other_formulas": [{"formula": "Mg", "share_of_atoms": 0.812}, {"formula": "YMgAl", "space_group": "P-62m", "share_of_atoms": 0.188, "formation_energy_eV_per_atom": -0.364, "structure_is_from": "the Materials Project"}], "energy_above_that_mixture_meV_per_atom": 51}, "structure": {"cell": {"a": 10.246, "b": 6.298, "c": 11.316}, "sites": [["Y", "2a", 0, 0, 0], ["Mg", "2b", 0.5, 0, 0.0074], ["Mg", "2b", 0.5, 0, 0.5054], ["Mg", "4c", 0.2354, 0, 0.3488], ["Mg", "4c", 0.2573, 0, 0.8418], ["Mg", "4d", 0, 0.2439, 0.7498], ["Mg", "4e", 0.5, 0.2452, 0.2577], ["Mg", "8f", 0.2521, 0.2498, 0.5943], ["Al", "2a", 0, 0, 0.5158]], "relaxed_in": "r²SCAN", "before_relaxation": {"source": "a calculated one from the Alexandria database", "space_group": "Amm2", "cell": {"a": 10.354, "b": 6.322, "c": 11.302}, "sites": [["Y", "2a", 0, 0, 0], ["Mg", "2b", 0.5, 0, 0.0042], ["Mg", "2b", 0.5, 0, 0.502], ["Mg", "4c", 0.2351, 0, 0.3452], ["Mg", "4c", 0.2549, 0, 0.8399], ["Mg", "4d", 0, 0.2439, 0.7496], ["Mg", "4e", 0.5, 0.2462, 0.2541], ["Mg", "8f", 0.251, 0.2495, 0.5912], ["Al", "2a", 0, 0, 0.5128]]}}, "notes_on_the_results": {"notes": ["Learned potentials relaxed some other structures of this formula and put them higher, and DFT didn't calculate them, so one may still be lower. The nearest is in space group P-6m2, and is estimated to lie about 25 meV per atom higher.", "No moments survive from a start with parallel spins."]}, "run_times": {"relaxation_and_ground_state": ["The learned potential PET-MAD, first guess at the structure, which DFT may not use (16 atoms): 11 s on 4 vCPUs (Intel Xeon).", "r²SCAN single point, 2 runs (16 atoms): 11 s (108 k-points, light settings) and 32 s (32 k-points, spin-polarised) on 4 vCPUs (Intel Xeon).", "r²SCAN single point, 2 runs (16 atoms): 13 s (108 k-points, spin-polarised, light settings) and 30 s (648 k-points) on 16 vCPUs (AMD EPYC).", "r²SCAN relaxation, 2 runs (16 atoms): 14 s (108 k-points, 5 steps) and 44 s (648 k-points, 4 steps) on 16 vCPUs (AMD EPYC).", "r²SCAN single point with band energies (16 atoms, 120 k-points, bands at 134 k-points): 24 s on 16 vCPUs (AMD EPYC).", "Together these used 37 vCPU-minutes."]}}